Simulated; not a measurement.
{"formula": "RbTiO(PO4)", "space_group": "Pna2_1", "property": "relaxed structure and ground state", "method": {"name": "revPBE+D3", "program": "dft", "in_general": "The crystal is relaxed with density functional theory in a plane-wave PAW code, using revPBE+D3, with spin. That is revPBE, a GGA functional, with the D3(BJ) correction for dispersion forces. DFT starts from a learned potential's guess (PET-MAD or PET-OMat) where that lies near the starting structure, and from the starting structure too where the guess goes far. A few collinear magnetic orders are tried wherever a moment survives, and the relaxation keeps the starting symmetry unless such an order lowers it. All this is at 0 K, for perfectly ordered crystals, without zero-point energy, spin–orbit coupling or a Hubbard U."}, "structure": {"cell": {"a": 13.047, "b": 6.565, "c": 10.566}, "sites": [["Rb", "4a", 0.1063, 0.1917, 0], ["Rb", "4a", 0.112, 0.7854, 0.2466], ["Ti", "4a", 0.1284, 0.4996, 0.5782], ["Ti", "4a", 0.247, 0.7627, 0.8277], ["P", "4a", 0.0004, 0.3311, 0.323], ["P", "4a", 0.1795, 0.0036, 0.5708], ["O", "4a", 0.0124, 0.4778, 0.4355], ["O", "4a", 0.0131, 0.5424, 0.6988], ["O", "4a", 0.0949, 0.8093, 0.8443], ["O", "4a", 0.098, 0.1983, 0.3029], ["O", "4a", 0.1117, 0.1919, 0.6008], ["O", "4a", 0.1136, 0.8145, 0.5386], ["O", "4a", 0.2202, 0.4592, 0.4409], ["O", "4a", 0.2223, 0.5496, 0.6947], ["O", "4a", 0.2486, 0.4607, 0.1854], ["O", "4a", 0.2472, 0.5456, 0.9563]], "relaxed_in": "revPBE+D3", "starting_structure": "a measured one from the Crystallography Open Database", "before_relaxation": {"space_group": "Pna2_1", "cell": {"a": 12.963, "b": 6.503, "c": 10.561}, "sites": [["Rb", "4a", 0.1055, 0.1921, 0], ["Rb", "4a", 0.115, 0.7835, 0.2488], ["Ti", "4a", 0.1271, 0.4997, 0.5745], ["Ti", "4a", 0.2483, 0.768, 0.8231], ["P", "4a", 0.0003, 0.3331, 0.3169], ["P", "4a", 0.1799, 0.0019, 0.5623], ["O", "4a", 0.0145, 0.4791, 0.4286], ["O", "4a", 0.0136, 0.5389, 0.6943], ["O", "4a", 0.0945, 0.8062, 0.8376], ["O", "4a", 0.0981, 0.2018, 0.2952], ["O", "4a", 0.1129, 0.1904, 0.5901], ["O", "4a", 0.1138, 0.8115, 0.5322], ["O", "4a", 0.222, 0.4607, 0.4315], ["O", "4a", 0.2226, 0.5451, 0.6845], ["O", "4a", 0.2479, 0.4579, 0.1743], ["O", "4a", 0.249, 0.5437, 0.9474]]}}, "values": {"volume_Å3_per_atom": 14.14, "density_g_per_cm3": 3.59, "formation_energy_eV_per_atom": -2.54, "band_gap_eV": 3.13, "least_direct_gap_eV": 3.13, "magnetic_order": "none"}, "measured": ["Measured at 293 K: a = 12.963 Å, b = 6.503 Å and c = 10.561 Å (Norberg et al., Acta Crystallographica B, 2003; COD 2103975). The relaxed volume is 1.7% larger. In the measured cell, the relaxed fractional coordinates put every atom within 0.10 Å of its measured place."], "notes_on_the_results": {"notes": ["Relaxed RbTiO(PO₄): space group Pna2_1, 64 atoms in the primitive cell, 14.14 Å³ per atom, 3.59 g/cm³", "Neighbours: Rb1 and Rb2 have 9 O at 2.75 to 3.35 Å [more O from 3.76 Å]. Ti1 and Ti2 have 6 O at 1.77 to 2.14 Å [TiO₆ octahedron, uneven bonds, angles 82 to 100°]. P1 and P2 have 4 O at 1.54 to 1.57 Å. O1, O2, O4 and O9 have 1 P at 1.54 to 1.56 Å, 1 Ti at 1.99 to 2.14 Å (P–O–Ti 131 to 134°) and 2 Rb (1 at 2.75 to 2.85 and 1 at 3.12 to 3.23 Å). O3 and O5 have 1 P at 1.55 to 1.56 Å, 1 Ti at 2.02 to 2.05 Å (P–O–Ti 133 to 135°) and 1 Rb at 3.01 to 3.30 Å. O6 and O10 have 1 P at 1.55 to 1.57 Å, 1 Ti at 1.97 to 2.12 Å (P–O–Ti 131 to 134°) and 2 Rb at 2.90 to 3.35 Å. O7 has 2 Ti at 1.81 and 1.90 Å (139° apart) and 2 Rb at 2.80 and 3.29 Å. O8 has 2 Ti at 1.77 and 2.01 Å (137° apart) and 2 Rb at 2.82 and 3.18 Å. The shortest Rb–P distance is 3.42 Å, Ti–Ti 3.47 Å, Rb–Rb 3.73 Å and Rb–Ti 3.73 Å.", "Formation energy: −2.540 eV per atom, from bcc Rb (space group Im-3m), ω-Ti (space group P6/mmm; revPBE+D3 puts this form 19 meV per atom lower than hcp Ti), black P (space group Cmce; measured enthalpies start from red P or else from white P, which lies higher) and O₂ molecules.", "Magnetism: no moments survive from a start with parallel spins.", "Band gap (revPBE+D3): 3.13 eV, direct, at Γ."]}, "run_times": {"this_calculation": ["The learned potential PET-MAD, first guess at the structure, which DFT may not use (64 atoms): 24 s on 4 vCPUs (Intel Xeon).", "revPBE+D3 single point, 2 runs (64 atoms): 31 s (54 k-points) and 46 s (12 k-points, spin-polarised) on 16 vCPUs.", "revPBE+D3 relaxation (64 atoms, 12 k-points, 8 steps): 35 s on 16 vCPUs (Intel Xeon).", "revPBE+D3 single point with band energies, 3 runs (64 atoms, 12 k-points): from 23 s (bands at 10 k-points) to 57 s (bands at 39 k-points) on 16 vCPUs, summing to 1.9 min.", "s-dftd3, D3 dispersion energies at several volumes (64 atoms): 2 s on 4 vCPUs (Intel Xeon).", "Together these used 62 vCPU-minutes."]}}